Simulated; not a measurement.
{"formula": "Rb4La3NpSe8", "space_group": "R-3m", "property": "magnetic ground state among collinear orders", "method": {"name": "r²SCAN+rVV10", "program": "dft", "known_error": "On compounds of Ce, Yb and the actinides in our tests, it told rightly whether a magnet has a net moment or is an antiferromagnet in 29 of 41, and gave moments to 30 of 43 that have no magnetic order."}, "notes": ["The moments are spins alone, and a site's is that within a sphere whose radius is about 0.4 of its atom's shortest bond.", "The values with spin–orbit coupling rest on a further run, with no atom moved and the spins started along c. All the others leave it out. A small change in an actinide's spin doesn't show that the coupling matters little.", "A partly filled 5f shell has several states in r²SCAN, and a calculation can end in one that is up to 0.1 eV per atom above the lowest, with another gap and another ranking of the magnetic orders.", "The moments on neptunium are the spins alone, without the orbital moment, which opposes the spin and is usually as large or larger. The real moments on neptunium, and their order, may be quite different, or they may vanish.", "r²SCAN puts the filled 5f levels of neptunium too high and the empty ones too low, so the real gap may be much wider than r²SCAN's.", "With spin–orbit coupling a gap in r²SCAN+rVV10 is usually too narrow, so it needn't be nearer the real one than the gap without."], "caution": "Some of these results are doubtful; see the notes after them.", "values": {"magnetic_order": "ferromagnetic", "kind_of_order_is_decided_in_this_method": false, "net_moment_μB_per_formula_unit": 4.0, "magnetisation_T": 0.088, "site_moments_μB": {"Np": 3.74}, "with_spin_orbit": {"sizes_of_spin_moments_μB": {"Np": 3.6}, "net_spin_moment_μB_per_formula_unit": 3.88}, "without_it_on_the_same_k_points": {"sizes_of_spin_moments_μB": {"Np": 3.74}, "net_spin_moment_μB_per_formula_unit": 4.0}, "list_of_orders": [{"order": "spins opposed in 2/3 of the Np–Np pairs at 8.83 Å and half at 9.38 Å", "energy_meV_per_magnetic_atom": -0.8}, {"order": "spins opposed in none of the Np–Np pairs at 8.83 Å and all at 9.38 Å", "energy_meV_per_magnetic_atom": 0.0}, {"order": "parallel spins", "energy_meV_per_magnetic_atom": 0}, {"order": "spins opposed in 2/3 of the Np–Np pairs at 8.83 Å and 2/3 at 9.38 Å", "energy_meV_per_magnetic_atom": 0.3}]}, "structure": {"cell": {"a": 8.83, "c": 23.628}, "sites": [["Rb", "3a", 0, 0, 0], ["Rb", "9e", 0.5, 0, 0], ["La", "9d", 0.5, 0, 0.5], ["Np", "3b", 0, 0, 0.5], ["Se", "6c", 0, 0, 0.2353], ["Se", "18h", 0.1643, 0.8357, 0.5677]], "relaxed_in": "r²SCAN+rVV10", "starting_structure": "a calculated one from the Alexandria database"}, "ground_state": {"method": "r²SCAN+rVV10", "program": "dft", "energy_above_hull_meV_per_atom": 1}, "notes_on_the_results": {"notes": ["By their coarse meshes of k-points, the list's energies can be several meV off.", "The magnetic order is undecided, since the lowest states are too close to rank with confidence. One of them has opposed spins and no net moment, and the values are for another.", "No state is clearly lower than this one, of those found from five collinear starts. The list's distances and energies, per Np, are from rougher runs with fewer k-points, on the structure relaxed from parallel spins. With the full k-points, and relaxed only where that promised a gain, the best other state lies 0.9 meV per Np lower. That is so slight that parallel spins are shown by convention. The gap depends on the order: in r²SCAN+rVV10 and on the same k-points, another state, with opposed spins and no net moment, has a gap that is 0.09 eV wider. The list leaves out further states, from +2.6 up."]}}